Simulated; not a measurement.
{"series": "A molecule breaks one of a surface atom's bonds (the proton's relay: none; the surface: amorphous SiO₂ with 4.1 OH per nm²; the site: 1; the bond: to *O (a back bond); the atom's end groups: (OH)₂; the atom's bonds to the solid: 2; the earlier steps: 1 × H₂O)", "what_changes": "the etchant", "about": "These values are gathered from the members' own records, and the series may have further members that aren't given here. A pair of members is compared in the methods that have both. The methods disagree on it if two put it in opposite orders, each by more than any stated margin, and it's otherwise too close to tell if one is within that margin. Signs are counted likewise. A percentage is null where the mean size is within the margin. Agreement between methods doesn't show that they're right.", "quantities": [{"quantity": "the barrier from the lowest earlier minimum on the surface to the saddle, in eV", "methods_and_checks": ["Plane-wave PAW DFT on slabs in VASP 6.6.1, with no zero-point terms. A learned potential proposed the structures, r²SCAN+rVV10 converged them, and any other method is a single point on those. Where 17 saddles from the same search were set against experiments, mostly for small molecules on silicon and metals, r²SCAN+rVV10's energy from the gas was off by 0.38 eV on average (70% of their mean size), and too low in 16. Against seven measured activation energies of eliminations from silanes, halodisilanes and germanes in the gas, r²SCAN+rVV10 with zero-point terms was off by 0.18 eV on average (8%), and missed our mark on the changes between like reactions (0.28 eV off, or about 100% of their mean size). On those molecules ωB97M-V (7%) and CCSD(T) (5%) met our marks. The highest step of one atom's removal didn't predict the measured activation energies of eight whole etches of Si and SiO₂, and missed our mark. Three of those, all by halogens or their atoms, had a stage for which no path to a stable product was found, and the other five were off by 0.8 eV on average (about 80%). These checks, and any counts of repeated searches, are from calculations in our DFT code, another code. The quickest 26 of 28 steps that were searched afresh in both codes had the same sort of outcome, though in one a search found only a part of the path. Their r²SCAN+rVV10 barriers and other energies differed by a mean 0.018 eV (under 2%), and by at most 0.05 eV but for two reaction energies (0.13 and 0.28 eV), whose searches probably found different products. The other 2 weren't compared. RPBE has no dispersion term, so can put a state that dispersion binds, as it does a large adsorbed molecule, far too high. The methods' agreement is therefore also counted without it. A value “on a cluster” is a hybrid's on the slab, corrected to the named method on a cluster that is cut from it, and so isn't independent of that hybrid's."], "members": [{"member": "HCOOH", "note": "Its own record lists a doubt.", "r²SCAN+rVV10": 1.4, "CCSD(T) on a cluster": 1.54, "HSE06-D3(BJ)": 1.49, "rev-vdW-DF2": 1.35, "RPBE": 1.61, "ωB97M-V on a cluster": 1.47}, {"member": "HF", "note": "Its own record lists a doubt. It counts from an adsorbed form off the path, in which the gas lies 5.7 Å from the nearest of the surface's reacting atoms, and 0.28 eV of it in r²SCAN+rVV10 is only the rise from there to the path's start.", "r²SCAN+rVV10": 1.4, "CCSD(T) on a cluster": 1.62, "HSE06-D3(BJ)": 1.5, "rev-vdW-DF2": 1.36, "RPBE": 1.54, "ωB97M-V on a cluster": 1.5}, {"member": "H₂O", "note": "Its own record lists a doubt.", "r²SCAN+rVV10": 1.61, "CCSD(T) on a cluster": 1.82, "HSE06-D3(BJ)": 1.71, "rev-vdW-DF2": 1.56, "RPBE": 1.86, "ωB97M-V on a cluster": 1.73}, {"member": "H₃PO₄", "note": "Its own record lists a doubt.", "r²SCAN+rVV10": 1.16, "CCSD(T) on a cluster": 1.25, "HSE06-D3(BJ)": 1.21, "rev-vdW-DF2": 1.15, "RPBE": 1.48, "ωB97M-V on a cluster": 1.19}], "agreement": {"margin": 0.03, "all methods but CCSD(T) on a cluster and RPBE and ωB97M-V on a cluster": {"on_each_member's_sign": {"agree": 4, "disagree": 0}, "on_each_pair's_order": {"agree": 5, "disagree": 0, "too_close_to_tell": 1}}, "all methods": {"on_each_member's_sign": {"agree": 4, "disagree": 0}, "on_each_pair's_order": {"agree": 5, "disagree": 1}}, "HSE06-D3(BJ) against r²SCAN+rVV10": {"on_each_member's_sign": {"agree": 4, "disagree": 0}, "on_each_pair's_order": {"agree": 5, "disagree": 0, "too_close_to_tell": 1}, "mean_difference": 0.085, "mean_absolute_difference_as_percent_of_the_mean_size": 6.1, "mean_absolute_difference_in_changes_between_members_as_percent_of_their_mean_size": 11.9}, "rev-vdW-DF2 against r²SCAN+rVV10": {"on_each_member's_sign": {"agree": 4, "disagree": 0}, "on_each_pair's_order": {"agree": 5, "disagree": 0, "too_close_to_tell": 1}, "mean_difference": -0.0375, "mean_absolute_difference_as_percent_of_the_mean_size": 2.7, "mean_absolute_difference_in_changes_between_members_as_percent_of_their_mean_size": 9.6}, "CCSD(T) on a cluster against r²SCAN+rVV10": {"on_each_member's_sign": {"agree": 4, "disagree": 0}, "on_each_pair's_order": {"agree": 5, "disagree": 0, "too_close_to_tell": 1}, "mean_difference": 0.165, "mean_absolute_difference_as_percent_of_the_mean_size": 11.8, "mean_absolute_difference_in_changes_between_members_as_percent_of_their_mean_size": 34.1}, "RPBE against r²SCAN+rVV10": {"on_each_member's_sign": {"agree": 4, "disagree": 0}, "on_each_pair's_order": {"agree": 5, "disagree": 0, "too_close_to_tell": 1}, "mean_difference": 0.23, "mean_absolute_difference_as_percent_of_the_mean_size": 16.5, "mean_absolute_difference_in_changes_between_members_as_percent_of_their_mean_size": 43.0}, "ωB97M-V on a cluster against r²SCAN+rVV10": {"on_each_member's_sign": {"agree": 4, "disagree": 0}, "on_each_pair's_order": {"agree": 5, "disagree": 0, "too_close_to_tell": 1}, "mean_difference": 0.08, "mean_absolute_difference_as_percent_of_the_mean_size": 5.7, "mean_absolute_difference_in_changes_between_members_as_percent_of_their_mean_size": 22.2}}}, {"quantity": "the largest rise on the whole way from the reactants to the products, any desorption included, in eV", "methods_and_checks": ["Plane-wave PAW DFT on slabs in VASP 6.6.1, with no zero-point terms. A learned potential proposed the structures, r²SCAN+rVV10 converged them, and any other method is a single point on those. Where 17 saddles from the same search were set against experiments, mostly for small molecules on silicon and metals, r²SCAN+rVV10's energy from the gas was off by 0.38 eV on average (70% of their mean size), and too low in 16. Against seven measured activation energies of eliminations from silanes, halodisilanes and germanes in the gas, r²SCAN+rVV10 with zero-point terms was off by 0.18 eV on average (8%), and missed our mark on the changes between like reactions (0.28 eV off, or about 100% of their mean size). On those molecules ωB97M-V (7%) and CCSD(T) (5%) met our marks. The highest step of one atom's removal didn't predict the measured activation energies of eight whole etches of Si and SiO₂, and missed our mark. Three of those, all by halogens or their atoms, had a stage for which no path to a stable product was found, and the other five were off by 0.8 eV on average (about 80%). These checks, and any counts of repeated searches, are from calculations in our DFT code, another code. The quickest 26 of 28 steps that were searched afresh in both codes had the same sort of outcome, though in one a search found only a part of the path. Their r²SCAN+rVV10 barriers and other energies differed by a mean 0.018 eV (under 2%), and by at most 0.05 eV but for two reaction energies (0.13 and 0.28 eV), whose searches probably found different products. The other 2 weren't compared. RPBE has no dispersion term, so can put a state that dispersion binds, as it does a large adsorbed molecule, far too high. The methods' agreement is therefore also counted without it. A value “on a cluster” is a hybrid's on the slab, corrected to the named method on a cluster that is cut from it, and so isn't independent of that hybrid's."], "members": [{"member": "HCOOH", "note": "Its own record lists a doubt.", "r²SCAN+rVV10": 1.4, "CCSD(T) on a cluster": 1.54, "HSE06-D3(BJ)": 1.49, "rev-vdW-DF2": 1.35, "RPBE": 1.61, "ωB97M-V on a cluster": 1.47}, {"member": "HF", "note": "Its own record lists a doubt. It counts from an adsorbed form off the path, in which the gas lies 5.7 Å from the nearest of the surface's reacting atoms, and 0.28 eV of it in r²SCAN+rVV10 is only the rise from there to the path's start.", "r²SCAN+rVV10": 1.4, "CCSD(T) on a cluster": 1.62, "HSE06-D3(BJ)": 1.5, "rev-vdW-DF2": 1.36, "RPBE": 1.54, "ωB97M-V on a cluster": 1.5}, {"member": "H₂O", "note": "Its own record lists a doubt.", "r²SCAN+rVV10": 1.61, "CCSD(T) on a cluster": 1.82, "HSE06-D3(BJ)": 1.71, "rev-vdW-DF2": 1.56, "RPBE": 1.86, "ωB97M-V on a cluster": 1.73}, {"member": "H₃PO₄", "note": "Its own record lists a doubt.", "r²SCAN+rVV10": 1.16, "CCSD(T) on a cluster": 1.25, "HSE06-D3(BJ)": 1.21, "rev-vdW-DF2": 1.15, "RPBE": 1.48, "ωB97M-V on a cluster": 1.19}], "agreement": {"margin": 0.03, "all methods but CCSD(T) on a cluster and RPBE and ωB97M-V on a cluster": {"on_each_member's_sign": {"agree": 4, "disagree": 0}, "on_each_pair's_order": {"agree": 5, "disagree": 0, "too_close_to_tell": 1}}, "all methods": {"on_each_member's_sign": {"agree": 4, "disagree": 0}, "on_each_pair's_order": {"agree": 5, "disagree": 1}}, "HSE06-D3(BJ) against r²SCAN+rVV10": {"on_each_member's_sign": {"agree": 4, "disagree": 0}, "on_each_pair's_order": {"agree": 5, "disagree": 0, "too_close_to_tell": 1}, "mean_difference": 0.085, "mean_absolute_difference_as_percent_of_the_mean_size": 6.1, "mean_absolute_difference_in_changes_between_members_as_percent_of_their_mean_size": 11.9}, "rev-vdW-DF2 against r²SCAN+rVV10": {"on_each_member's_sign": {"agree": 4, "disagree": 0}, "on_each_pair's_order": {"agree": 5, "disagree": 0, "too_close_to_tell": 1}, "mean_difference": -0.0375, "mean_absolute_difference_as_percent_of_the_mean_size": 2.7, "mean_absolute_difference_in_changes_between_members_as_percent_of_their_mean_size": 9.6}, "CCSD(T) on a cluster against r²SCAN+rVV10": {"on_each_member's_sign": {"agree": 4, "disagree": 0}, "on_each_pair's_order": {"agree": 5, "disagree": 0, "too_close_to_tell": 1}, "mean_difference": 0.165, "mean_absolute_difference_as_percent_of_the_mean_size": 11.8, "mean_absolute_difference_in_changes_between_members_as_percent_of_their_mean_size": 34.1}, "RPBE against r²SCAN+rVV10": {"on_each_member's_sign": {"agree": 4, "disagree": 0}, "on_each_pair's_order": {"agree": 5, "disagree": 0, "too_close_to_tell": 1}, "mean_difference": 0.23, "mean_absolute_difference_as_percent_of_the_mean_size": 16.5, "mean_absolute_difference_in_changes_between_members_as_percent_of_their_mean_size": 43.0}, "ωB97M-V on a cluster against r²SCAN+rVV10": {"on_each_member's_sign": {"agree": 4, "disagree": 0}, "on_each_pair's_order": {"agree": 5, "disagree": 0, "too_close_to_tell": 1}, "mean_difference": 0.08, "mean_absolute_difference_as_percent_of_the_mean_size": 5.7, "mean_absolute_difference_in_changes_between_members_as_percent_of_their_mean_size": 22.2}}}, {"quantity": "the saddle's energy from the gas, in eV", "methods_and_checks": ["Plane-wave PAW DFT on slabs in VASP 6.6.1, with no zero-point terms. A learned potential proposed the structures, r²SCAN+rVV10 converged them, and any other method is a single point on those. Where 17 saddles from the same search were set against experiments, mostly for small molecules on silicon and metals, r²SCAN+rVV10's energy from the gas was off by 0.38 eV on average (70% of their mean size), and too low in 16. Against seven measured activation energies of eliminations from silanes, halodisilanes and germanes in the gas, r²SCAN+rVV10 with zero-point terms was off by 0.18 eV on average (8%), and missed our mark on the changes between like reactions (0.28 eV off, or about 100% of their mean size). On those molecules ωB97M-V (7%) and CCSD(T) (5%) met our marks. The highest step of one atom's removal didn't predict the measured activation energies of eight whole etches of Si and SiO₂, and missed our mark. Three of those, all by halogens or their atoms, had a stage for which no path to a stable product was found, and the other five were off by 0.8 eV on average (about 80%). These checks, and any counts of repeated searches, are from calculations in our DFT code, another code. The quickest 26 of 28 steps that were searched afresh in both codes had the same sort of outcome, though in one a search found only a part of the path. Their r²SCAN+rVV10 barriers and other energies differed by a mean 0.018 eV (under 2%), and by at most 0.05 eV but for two reaction energies (0.13 and 0.28 eV), whose searches probably found different products. The other 2 weren't compared. RPBE has no dispersion term, so can put a state that dispersion binds, as it does a large adsorbed molecule, far too high. The methods' agreement is therefore also counted without it. A value “on a cluster” is a hybrid's on the slab, corrected to the named method on a cluster that is cut from it, and so isn't independent of that hybrid's."], "members": [{"member": "HCOOH", "note": "Its own record lists a doubt.", "r²SCAN+rVV10": 0.52, "CCSD(T) on a cluster": 0.7, "HSE06-D3(BJ)": 0.62, "rev-vdW-DF2": 0.53, "RPBE": 1.38, "ωB97M-V on a cluster": 0.63}, {"member": "HF", "note": "Its own record lists a doubt.", "r²SCAN+rVV10": 0.63, "CCSD(T) on a cluster": 0.92, "HSE06-D3(BJ)": 0.79, "rev-vdW-DF2": 0.65, "RPBE": 1.15, "ωB97M-V on a cluster": 0.79}, {"member": "H₂O", "note": "Its own record lists a doubt.", "r²SCAN+rVV10": 0.85, "CCSD(T) on a cluster": 1.11, "HSE06-D3(BJ)": 0.99, "rev-vdW-DF2": 0.83, "RPBE": 1.5, "ωB97M-V on a cluster": 1.01}, {"member": "H₃PO₄", "note": "Its own record lists a doubt.", "r²SCAN+rVV10": -0.35, "CCSD(T) on a cluster": -0.17, "HSE06-D3(BJ)": -0.27, "rev-vdW-DF2": -0.25, "RPBE": 1.11, "ωB97M-V on a cluster": -0.25}], "agreement": {"margin": 0.03, "all methods but CCSD(T) on a cluster and RPBE and ωB97M-V on a cluster": {"on_each_member's_sign": {"agree": 4, "disagree": 0}, "on_each_pair's_order": {"agree": 6, "disagree": 0}}, "all methods": {"on_each_member's_sign": {"agree": 3, "disagree": 1}, "on_each_pair's_order": {"agree": 5, "disagree": 1}}, "HSE06-D3(BJ) against r²SCAN+rVV10": {"on_each_member's_sign": {"agree": 4, "disagree": 0}, "on_each_pair's_order": {"agree": 6, "disagree": 0}, "mean_difference": 0.12, "mean_absolute_difference_as_percent_of_the_mean_size": 20.4, "mean_absolute_difference_in_changes_between_members_as_percent_of_their_mean_size": 7.5}, "rev-vdW-DF2 against r²SCAN+rVV10": {"on_each_member's_sign": {"agree": 4, "disagree": 0}, "on_each_pair's_order": {"agree": 6, "disagree": 0}, "mean_difference": 0.0275, "mean_absolute_difference_as_percent_of_the_mean_size": 6.4, "mean_absolute_difference_in_changes_between_members_as_percent_of_their_mean_size": 10.0}, "CCSD(T) on a cluster against r²SCAN+rVV10": {"on_each_member's_sign": {"agree": 4, "disagree": 0}, "on_each_pair's_order": {"agree": 6, "disagree": 0}, "mean_difference": 0.228, "mean_absolute_difference_as_percent_of_the_mean_size": 38.7, "mean_absolute_difference_in_changes_between_members_as_percent_of_their_mean_size": 11.1}, "RPBE against r²SCAN+rVV10": {"on_each_member's_sign": {"agree": 3, "disagree": 1}, "on_each_pair's_order": {"agree": 5, "disagree": 1}, "mean_difference": 0.872, "mean_absolute_difference_as_percent_of_the_mean_size": 148.5, "mean_absolute_difference_in_changes_between_members_as_percent_of_their_mean_size": 81.7}, "ωB97M-V on a cluster against r²SCAN+rVV10": {"on_each_member's_sign": {"agree": 4, "disagree": 0}, "on_each_pair's_order": {"agree": 6, "disagree": 0}, "mean_difference": 0.133, "mean_absolute_difference_as_percent_of_the_mean_size": 22.6, "mean_absolute_difference_in_changes_between_members_as_percent_of_their_mean_size": 6.2}}}, {"quantity": "the adsorption energy, in eV", "methods_and_checks": ["Plane-wave PAW DFT on slabs in VASP 6.6.1, with no zero-point terms. A learned potential proposed the structures, r²SCAN+rVV10 converged them, and any other method is a single point on those. Where 17 saddles from the same search were set against experiments, mostly for small molecules on silicon and metals, r²SCAN+rVV10's energy from the gas was off by 0.38 eV on average (70% of their mean size), and too low in 16. Against seven measured activation energies of eliminations from silanes, halodisilanes and germanes in the gas, r²SCAN+rVV10 with zero-point terms was off by 0.18 eV on average (8%), and missed our mark on the changes between like reactions (0.28 eV off, or about 100% of their mean size). On those molecules ωB97M-V (7%) and CCSD(T) (5%) met our marks. The highest step of one atom's removal didn't predict the measured activation energies of eight whole etches of Si and SiO₂, and missed our mark. Three of those, all by halogens or their atoms, had a stage for which no path to a stable product was found, and the other five were off by 0.8 eV on average (about 80%). These checks, and any counts of repeated searches, are from calculations in our DFT code, another code. The quickest 26 of 28 steps that were searched afresh in both codes had the same sort of outcome, though in one a search found only a part of the path. Their r²SCAN+rVV10 barriers and other energies differed by a mean 0.018 eV (under 2%), and by at most 0.05 eV but for two reaction energies (0.13 and 0.28 eV), whose searches probably found different products. The other 2 weren't compared. RPBE has no dispersion term, so can put a state that dispersion binds, as it does a large adsorbed molecule, far too high. The methods' agreement is therefore also counted without it. A value “on a cluster” is a hybrid's on the slab, corrected to the named method on a cluster that is cut from it, and so isn't independent of that hybrid's."], "members": [{"member": "HCOOH", "note": "Its own record lists a doubt.", "r²SCAN+rVV10": -0.89, "CCSD(T) on a cluster": -0.84, "HSE06-D3(BJ)": -0.87, "rev-vdW-DF2": -0.81, "RPBE": -0.22, "ωB97M-V on a cluster": -0.84}, {"member": "HF", "note": "Its own record lists a doubt.", "r²SCAN+rVV10": -0.77, "CCSD(T) on a cluster": -0.7, "HSE06-D3(BJ)": -0.71, "rev-vdW-DF2": -0.72, "RPBE": -0.39, "ωB97M-V on a cluster": -0.71}, {"member": "H₂O", "note": "Its own record lists a doubt.", "r²SCAN+rVV10": -0.76, "CCSD(T) on a cluster": -0.71, "HSE06-D3(BJ)": -0.72, "rev-vdW-DF2": -0.73, "RPBE": -0.36, "ωB97M-V on a cluster": -0.72}, {"member": "H₃PO₄", "note": "Its own record lists a doubt.", "r²SCAN+rVV10": -1.51, "CCSD(T) on a cluster": -1.42, "HSE06-D3(BJ)": -1.48, "rev-vdW-DF2": -1.4, "RPBE": -0.37, "ωB97M-V on a cluster": -1.44}], "agreement": {"margin": 0.03, "all methods but CCSD(T) on a cluster and RPBE and ωB97M-V on a cluster": {"on_each_member's_sign": {"agree": 4, "disagree": 0}, "on_each_pair's_order": {"agree": 5, "disagree": 0, "too_close_to_tell": 1}}, "all methods": {"on_each_member's_sign": {"agree": 4, "disagree": 0}, "on_each_pair's_order": {"agree": 1, "disagree": 2, "too_close_to_tell": 3}}, "HSE06-D3(BJ) against r²SCAN+rVV10": {"on_each_member's_sign": {"agree": 4, "disagree": 0}, "on_each_pair's_order": {"agree": 5, "disagree": 0, "too_close_to_tell": 1}, "mean_difference": 0.0375, "mean_absolute_difference_as_percent_of_the_mean_size": 3.8, "mean_absolute_difference_in_changes_between_members_as_percent_of_their_mean_size": 5.5}, "rev-vdW-DF2 against r²SCAN+rVV10": {"on_each_member's_sign": {"agree": 4, "disagree": 0}, "on_each_pair's_order": {"agree": 5, "disagree": 0, "too_close_to_tell": 1}, "mean_difference": 0.0675, "mean_absolute_difference_as_percent_of_the_mean_size": 6.9, "mean_absolute_difference_in_changes_between_members_as_percent_of_their_mean_size": 11.4}, "CCSD(T) on a cluster against r²SCAN+rVV10": {"on_each_member's_sign": {"agree": 4, "disagree": 0}, "on_each_pair's_order": {"agree": 5, "disagree": 0, "too_close_to_tell": 1}, "mean_difference": 0.065, "mean_absolute_difference_as_percent_of_the_mean_size": 6.6, "mean_absolute_difference_in_changes_between_members_as_percent_of_their_mean_size": 5.9}, "RPBE against r²SCAN+rVV10": {"on_each_member's_sign": {"agree": 4, "disagree": 0}, "on_each_pair's_order": {"agree": 1, "disagree": 2, "too_close_to_tell": 3}, "mean_difference": 0.648, "mean_absolute_difference_as_percent_of_the_mean_size": 65.9, "mean_absolute_difference_in_changes_between_members_as_percent_of_their_mean_size": 107.6}, "ωB97M-V on a cluster against r²SCAN+rVV10": {"on_each_member's_sign": {"agree": 4, "disagree": 0}, "on_each_pair's_order": {"agree": 5, "disagree": 0, "too_close_to_tell": 1}, "mean_difference": 0.055, "mean_absolute_difference_as_percent_of_the_mean_size": 5.6, "mean_absolute_difference_in_changes_between_members_as_percent_of_their_mean_size": 4.2}}}, {"quantity": "the reaction energy, in eV", "methods_and_checks": ["Plane-wave PAW DFT on slabs in VASP 6.6.1, with no zero-point terms. A learned potential proposed the structures, r²SCAN+rVV10 converged them, and any other method is a single point on those. Where 17 saddles from the same search were set against experiments, mostly for small molecules on silicon and metals, r²SCAN+rVV10's energy from the gas was off by 0.38 eV on average (70% of their mean size), and too low in 16. Against seven measured activation energies of eliminations from silanes, halodisilanes and germanes in the gas, r²SCAN+rVV10 with zero-point terms was off by 0.18 eV on average (8%), and missed our mark on the changes between like reactions (0.28 eV off, or about 100% of their mean size). On those molecules ωB97M-V (7%) and CCSD(T) (5%) met our marks. The highest step of one atom's removal didn't predict the measured activation energies of eight whole etches of Si and SiO₂, and missed our mark. Three of those, all by halogens or their atoms, had a stage for which no path to a stable product was found, and the other five were off by 0.8 eV on average (about 80%). These checks, and any counts of repeated searches, are from calculations in our DFT code, another code. The quickest 26 of 28 steps that were searched afresh in both codes had the same sort of outcome, though in one a search found only a part of the path. Their r²SCAN+rVV10 barriers and other energies differed by a mean 0.018 eV (under 2%), and by at most 0.05 eV but for two reaction energies (0.13 and 0.28 eV), whose searches probably found different products. The other 2 weren't compared. RPBE has no dispersion term, so can put a state that dispersion binds, as it does a large adsorbed molecule, far too high. The methods' agreement is therefore also counted without it. A value “on a cluster” is a hybrid's on the slab, corrected to the named method on a cluster that is cut from it, and so isn't independent of that hybrid's."], "members": [{"member": "HCOOH", "note": "Its own record lists a doubt. It's to the lowest product found, which is at another bond or site than the path. The path's own is -0.03 eV in r²SCAN+rVV10. ", "r²SCAN+rVV10": -0.29, "rev-vdW-DF2": -0.24, "RPBE": 0.45}, {"member": "HF", "note": "Its own record lists a doubt. It's to the lowest product found, which is at another bond or site than the path. The path's own is -0.44 eV in r²SCAN+rVV10.", "r²SCAN+rVV10": -0.69, "HSE06-D3(BJ)": -0.61, "rev-vdW-DF2": -0.64, "RPBE": -0.36}, {"member": "H₂O", "note": "Its own record lists a doubt. It's to the lowest product found, which is at another bond or site than the path. The path's own is -0.26 eV in r²SCAN+rVV10. r²SCAN+rVV10 chose that product, and in RPBE the record's other one is lower. ", "r²SCAN+rVV10": -0.51, "HSE06-D3(BJ)": -0.42, "rev-vdW-DF2": -0.42}, {"member": "H₃PO₄", "note": "Its own record lists a doubt. It's to the lowest product found, which is at another bond or site than the path. The path's own is -1.01 eV in r²SCAN+rVV10.", "r²SCAN+rVV10": -1.17, "HSE06-D3(BJ)": -1.14, "rev-vdW-DF2": -1.14, "RPBE": -0.09}]}]}